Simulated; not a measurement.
{"formula": "Ti2CoB2", "space_group": "Cmmm", "property": "optical response and colour of a metal", "method": {"name": "r²SCAN", "program": "dft", "known_error": "In our tests on 21 metals, its reflectance near 633 nm missed the measured one by 4 percentage points in the median, but by 19 to 28 in copper, TiN and AuAl₂, and in an earlier test by 38 in VN."}, "notes": ["The spectrum is that of independent particles, without local fields or spin–orbit coupling. The free electrons' damping isn't calculated, but taken as 0.1 eV. The transitions between bands are smeared by 0.1 eV, and their lifetimes, which would smooth peaks and dips, are left out.", "A reflectance is a flat surface's at normal incidence, and the colour is that of its mirror reflection in daylight. They and ε are means over polarisations. The film is free-standing and has that mean ε, and the sunlight is AM1.5G. The sphere is far smaller than the wavelength, and a value for a range is a mean over photon energy. The dip is the lowest clear local minimum from 390 to 750 nm, and its place is only rough.", "These are the figures of the magnetic order that is given, and can change much with that order. The plasma energy and colour can be far off if the moments are false.", "The lowest plasmon is taken as the first energy at which ε₁ rises through zero with an ε₂ under 2, or under 5 if that zero is sharp. The strongest peak of energy loss can lie far higher. Over 8 eV ε₁ often grazes zero, so the plasmon can be many eV wide, and another zero could have counted. Its energy hasn't been tested against measurement.", "The remaining notes are on the crystal's structure and ground state.", "r²SCAN puts the magnetic metals Cr, Fe and Co too low in energy beside many of their compounds, so one that has been made can seem unstable, most of all where that element is among its competing phases.", "r²SCAN can give a metal moments that are too large, or that the real one lacks, and can choose the wrong order."], "structure": {"cell": {"a": 3.009, "b": 10.887, "c": 3.195}, "sites": [["Ti", "4i", 0, 0.1355, 0], ["Co", "2c", 0.5, 0, 0.5], ["B", "4j", 0, 0.2926, 0.5]], "relaxed_in": "r²SCAN", "starting_structure": "a calculated one from the Open Quantum Materials Database"}, "values": {"unscreened_plasma_energy_of_free_electrons_eV": 3.8, "least_unscreened_plasma_energy_over_polarisations_eV": 2.71, "polarisation_of_plasmon_and_onset": "along a", "lowest_plasmon_eV": 21.01, "interband_onset_eV": null, "reflectance_percent": {"450 nm": 53, "550 nm": 49, "633 nm": 47, "650 nm": 47}, "permittivity_at_633_nm": {"ε1": 9.5, "ε2": 18}, "dip_in_reflectance": {"wavelength_nm": 660, "reflectance_percent": 47}, "interband_ε2": {"0.5 eV": 39, "0.75 eV": 30, "1 eV": 20, "1.25 eV": 22, "1.5 eV": 20, "2 eV": 18, "3 eV": 18, "5 eV": 11}, "colour_CIELAB": {"L*": 76, "a*": -1, "b*": -4, "C*": 4}, "sunlight_absorbed_by_an_opaque_piece_percent": 47, "daylight_through_a_10_nm_film_percent": 21, "width_of_hyperbolic_range_eV": 0.0, "absorption_of_a_small_sphere_in_water_um2_per_um3": {"400 to 700 nm": 10, "700 to 1350 nm": 5.8}, "mean_interband_ε2_from_800_to_2500_nm": 25}, "ground_state": {"method": "r²SCAN", "program": "dft", "energy_above_hull_meV_per_atom": 25, "magnetic_order": "ferromagnetic"}, "notes_on_the_results": {"notes": ["The free electrons' plasma energy is 3.80 eV (4.4 along a, 2.7 along b and 4.0 along c). The plasmon is given for light polarised along a, where the crystal conducts best. That polarisation's ε₁ first rises through zero at 0.95 eV, but with an ε₂ of 14 that is too damped to count as a plasmon. The lowest zero that is sharp, or has little loss, is the plasmon at 21.01 eV.", "Up to 8 eV, the mean ε₂ of the transitions between bands has a local peak of 23 at 2.6 eV. For light polarised along a, the ε₂ of the transitions between bands is already over 1 at 0.3 eV, the lowest energy that is looked at, so no onset is given. A clear window, in which it stays under 1 just above the plasmon, is looked for only where the plasmon lies under 5 eV.", "At 633 nm, depending on the polarisation, it reflects 49% along a, 51% along b and 42% along c, a contrast of 9 points.", "The absorption of a small sphere of it in water has no strong, clear peak between 0.5 and 5 eV, but rises to 51 μm² per μm³ by 5 eV. The sphere's plasmon needs ε₁ near −3.5 and a small ε₂.", "From 2.73 eV to 3.95 eV, ε₁ is negative for one polarisation and positive for another, and that is the widest of several such stretches. But to count as hyperbolic it has to be larger in size than ε₂ in both, and no such range is 0.05 eV wide. Within that stretch it comes nearest at 3.40 eV, where ε is −3.7 + 16i along a, −0.25 + 15i along b and 3.9 + 16i along c."]}, "run_times": {"this_property": ["r²SCAN single point with independent-particle optics (5 atoms, 1,728 k-points, 864-point k-mesh for the optics, 60 bands, k·p interpolation between the k-points, spin-polarised): 78 s on 4 vCPUs (AMD EPYC)."]}}